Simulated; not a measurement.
{"formula": "CuGe13Si17P", "space_group": "Pm", "property": "orbital make-up of the electronic states", "method": {"name": "r²SCAN, with Löwdin's projections of the states", "program": "our DFT code", "known_error": "In our tests on 61 crystals, our DFT code and VASP agreed within 0.05 eV on a centre and 1 point on a share nine times in ten, but another choice of orbitals often changes a share by 10 to 60% of itself, and typically moves a centre by 0.1 eV, or by 0.3 for an early metal's d and 0.7 for a metal's p."}, "notes": ["Our DFT code projects the states on free atoms' orbitals, made orthogonal by Löwdin's method, and our own script averages over energy, so counts and shares are approximate.", "A shell's centre is the mean energy of the middle 80% of its filled states, over all its element's atoms, and its marks are the means around their 10% and 90% points. Its count includes its share of the bonds, so a formally empty shell has one too.", "Energies are from the Fermi level, and states are counted down to −12 eV, or −17 for Ge 4s, Ge 4p, Si 3p and P 3p. A shell may have gaps between its marks, so its centre is a mean and needn't be a level. Weight in a distant band can pull a mark far out, and the centre too.", "Densities of states are of both spins, and are converged to about 5%, except beside narrow peaks and in dips. Those at the Fermi level are averaged over about 0.1 eV, so beside a steep edge they take in its tail.", "The rest of the states lies in shells that aren't named, such as most elements' outer s, or in no orbital, as between the atoms. Most metals' empty p shells aren't projected on, so their neighbours' counts and shares take in part of that weight."], "structure": {"cell": {"a": 5.504, "b": 3.889, "c": 31.248, "beta": 91}, "sites": [["Cu", "1a", 0.007, 0, 0.0023], ["Ge", "1a", -0.0211, 0, 0.2462], ["Ge", "1a", 0.7267, 0, 0.3099], ["Ge", "1a", 0.7515, 0, 0.5604], ["Ge", "1a", 0.7763, 0, 0.8127], ["Ge", "1a", 0.7245, 0, 0.1813], ["Ge", "1a", 0.9926, 0, 0.4954], ["Ge", "1a", 1.0182, 0, 0.7476], ["Ge", "1b", 0.2806, 0.5, 0.7482], ["Ge", "1b", 0.2559, 0.5, 0.4955], ["Ge", "1b", 0.4614, 0.5, 0.1827], ["Ge", "1b", 0.4711, 0.5, 0.057], ["Ge", "1b", 0.5226, 0.5, 0.6832], ["Ge", "1b", 0.5394, 0.5, 0.9373], ["Si", "1a", -0.0105, 0, 0.372], ["Si", "1a", 0.0159, 0, 0.6224], ["Si", "1a", 0.038, 0, 0.8753], ["Si", "1a", 0.7396, 0, 0.4323], ["Si", "1a", 0.7742, 0, 0.6836], ["Si", "1a", 0.7992, 0, 0.9371], ["Si", "1a", 0.9668, 0, 0.1182], ["Si", "1b", 0.2119, 0.5, 0.1188], ["Si", "1b", 0.2324, 0.5, 0.991], ["Si", "1b", 0.2583, 0.5, 0.6212], ["Si", "1b", 0.2339, 0.5, 0.3712], ["Si", "1b", 0.2297, 0.5, 0.2469], ["Si", "1b", 0.2827, 0.5, 0.8733], ["Si", "1b", 0.474, 0.5, 0.3094], ["Si", "1b", 0.4997, 0.5, 0.5598], ["Si", "1b", 0.5245, 0.5, 0.8123], ["Si", "1b", 0.4958, 0.5, 0.432], ["P", "1a", 0.7386, 0, 0.057]], "relaxed_in": "r²SCAN", "starting_structure": "a calculated one from the Open Quantum Materials Database"}, "values": {"filled_shells": {"Cu 3d": {"electrons_per_atom": 9.7, "centre_eV": -3.51, "lower_mark_eV": -4.4, "upper_mark_eV": -2.3}, "Ge 4s": {"electrons_per_atom": 1.3, "centre_eV": -9.43, "lower_mark_eV": -12.1, "upper_mark_eV": -5.1}, "Ge 4p": {"electrons_per_atom": 2.7, "centre_eV": -3.84, "lower_mark_eV": -9.1, "upper_mark_eV": -1.4}, "Si 3p": {"electrons_per_atom": 2.7, "centre_eV": -3.94, "lower_mark_eV": -9.0, "upper_mark_eV": -1.5}, "P 3p": {"electrons_per_atom": 3.7, "centre_eV": -4.04, "lower_mark_eV": -8.0, "upper_mark_eV": -1.4}}, "states_at_the_fermi_level_per_eV_per_atom": 0.088, "mean_states_per_eV_per_atom_in_ranges_from_the_fermi_level": {"−1.5 to 0 eV": 0.21, "−0.3 to 0 eV": 0.087, "0 to 0.3 eV": 0.081, "0 to 1.5 eV": 0.15}, "shares_at_the_fermi_level_percent": {"Si 3p": 51, "Ge 4p": 16, "Cu 3d": 7, "P 3p": 5, "Ge 4s": 5, "the rest": 16}, "states_at_the_fermi_level_per_eV_per_atom_of_its_element": {"Cu 3d": 0.2, "Ge 4s": 0.01, "Ge 4p": 0.034, "Si 3p": 0.084, "P 3p": 0.15}}, "ground_state": {"method": "r²SCAN", "program": "our DFT code", "energy_above_hull_meV_per_atom": 58, "magnetic_order": "none"}, "notes_on_the_results": {"notes": ["Within 1.5 eV of the Fermi level the density of states, per eV and atom and averaged over about 0.1 eV, is highest (0.45) at the lower end of that range. Within 1.5 eV of the Fermi level it is lowest (0.062) at +0.55 eV."]}, "run_times": {"this_property": ["Our DFT code, r²SCAN single point with density of states (32 atoms, 189 k-points, 612-point k-mesh for the density of states): 9.0 min on 16 vCPUs (Intel Xeon)."]}}